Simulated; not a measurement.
{"reaction": "AlH3(OH2) → AlH3 + H2O", "what": "Loss of OH2 from aquatrihydridoaluminium as a neutral molecule, in the gas", "ligands": {"OH2": "aqua"}, "about": "Each species is calculated as one uncharged molecule in vacuum, in its lowest form found, whatever its form in a real solid, liquid or vapour. Molecules are chosen to fill series, and some have never been made.", "series": ["Loss of OH2 from MH3(OH2) as a neutral molecule, in the gas", "Loss of L from AlH3L as a neutral molecule, in the gas", "Loss of OH2 from Al(OH2)Z3 as a neutral molecule, in the gas"], "method": {"program": "The DFT code, in Gaussian basis sets, with all electrons and scalar relativity (X2C).", "structures": "Shapes, conformers and spins were searched with the learned potential OrbMol-v2. The lowest few of each spin were then relaxed in PBE0-D3(BJ), which also gave the harmonic vibrations. That used x2c-TZVPPall on C and H, and the energies' basis on other atoms.", "energies": "Single points on those structures, each with a search for lower electronic states, in x2c-TZVPPall (quadruple zeta from K on) with added diffuse functions, and with no counterpoise correction. Open shells are unrestricted, and so is a singlet where that lowers it. Each species has the spin that is lowest in ωB97M-V, which is the main method. ωB97M(2) is a double hybrid.", "CCSD(T)": "On restricted Hartree–Fock orbitals, in x2c-TZVPPall, plus MP2's change on going to x2c-QZVPPall with added diffuse functions. Hf to Hg instead have cc-pwCVTZ-PP and cc-pwCVQZ-PP, with core potentials. The valence is correlated, with any shells just under it, and the rest is frozen. It isn't extrapolated to a complete basis.", "thermal_terms": "An ideal gas at 1 bar, of rigid rotors with PBE0-D3(BJ)'s unscaled harmonic vibrations. The entropy of modes under about 100 cm⁻¹ is damped by Grimme's formula. Only one conformer counts, so entropies and free energies of floppy molecules are rough. All the methods share these terms, and the spin–orbit shift.", "charges_and_bond_orders": "Intrinsic charges and spin populations come from the DFT code's own form of intrinsic atomic orbitals, and bond orders are Wiberg–Mayer indices in similar orbitals.", "spin_orbit_coupling": "Only degenerate radicals' first-order lowering is counted, from their PBE0 orbitals, or for a free atom from the DFT code's built-in PBE atom."}, "check_against_measurements": "On 25 measured binding enthalpies of neutral ligands (mostly CO on transition metals, and amines and ethers on group 13), ωB97M-V is off by a mean of 13 kJ/mol (12%), and misses the marks that were set beforehand. Its changes between like molecules are 52% off, and 23 of the 27 clear ones have the right sign. The other methods' mean errors are PBE0-D3(BJ) 14% (a miss), r²SCAN-D4 17% (a miss), ωB97M(2) 27% (a miss), CCSD(T) 9.9% on 18. CCSD(T)'s leaves out 2 cases with a free Cu atom or opposed spins, withheld by a rule made after this check showed that such values can be far off.", "check_of_the_search": "Of 139 random reactions that were searched again, with 2.5 times the effort and other random starts, 0 of 263 species and 2 of 32 saddles came out over 4 kJ/mol lower. The largest fall in a barrier was 41 kJ/mol (13%). The reaction enthalpies moved by a mean of 0.1 kJ/mol (0.04%). That leaves out 1 whose repeat hadn't ended.", "products_less_reactants": {"enthalpy_at_298_K_kJ_per_mol": {"ωB97M-V": 76.9, "PBE0-D3(BJ)": 78.0, "r²SCAN-D4": 82.2, "ωB97M(2)": 75.4, "CCSD(T)": 75.7}, "agreement": "The 5 values agree on its sign. They span 7 kJ/mol, or 9% of ωB97M-V's.", "its_parts_kJ_per_mol": {"ωB97M-V electronic energy": 85.5, "spin–orbit shift": 0.0, "PBE0-D3(BJ) zero-point energy": -13.2, "heating to 298 K": 4.5}, "PBE0-D3(BJ)_entropy_at_298_K_J_per_mol_K": 114, "ωB97M-V_Gibbs_energy_at_1_bar_kJ_per_mol": {"298 K": 43, "500 K": 19, "700 K": -3}, "D3(BJ)_dispersion's_part_of_PBE0's_value_kJ_per_mol": 3.5}, "the_broken_bond_in_PBE0-D3(BJ)": {"ligand": "OH2", "distances_Å": {"Al–O": 2.033}, "bond_order": 0.33, "relaxed_force_constant_N_per_m": 82, "ligand's_intrinsic_charge_e": 0.18, "ligand's_Bader_charge_e": 0.0, "electronic_energy_to_part_the_unrelaxed_fragments_kJ_per_mol": 99, "their_relaxation_afterwards_kJ_per_mol": {"the rest": -12, "the ligand": -1}}, "ceilings_on_the_rate": {"method": "A rough ceiling, as no path was searched: the equilibrium constant, times the rate at which the two products would rejoin if every collision of hard spheres 5 Å across did so, and at most kT/h. A barrier to rejoining, a change of spin or the need to line up makes the real rate lower, perhaps by powers of ten. It's the forward rate alone, in the high-pressure limit, so a small molecule at a reactor's pressure can be far slower, and a surface far faster. The rates aren't checked against measurements, and an error of 10 kJ/mol changes one 8-fold at 300 °C. The methods share their entropies, whose error can be tenfold too, and isn't in the spread.", "200 °C": {"log10_of_the_rate_per_s": {"ωB97M-V": 7.6, "PBE0-D3(BJ)": 7.4, "r²SCAN-D4": 7.0, "ωB97M(2)": 7.7, "CCSD(T)": 7.7}, "spread_across_methods_in_powers_of_ten": 0.8, "in_ωB97M-V": {"set_by": "the products' parting", "ΔH_kJ_per_mol": 76, "log10_of_the_prefactor_of_exp(−ΔH/RT)_per_s": 15.9}}, "300 °C": {"log10_of_the_rate_per_s": {"ωB97M-V": 9.0, "PBE0-D3(BJ)": 8.9, "r²SCAN-D4": 8.5, "ωB97M(2)": 9.1, "CCSD(T)": 9.1}, "spread_across_methods_in_powers_of_ten": 0.6, "in_ωB97M-V": {"set_by": "the products' parting", "ΔH_kJ_per_mol": 75, "log10_of_the_prefactor_of_exp(−ΔH/RT)_per_s": 15.8}}, "400 °C": {"log10_of_the_rate_per_s": {"ωB97M-V": 10.0, "PBE0-D3(BJ)": 9.9, "r²SCAN-D4": 9.6, "ωB97M(2)": 10.1, "CCSD(T)": 10.1}, "spread_across_methods_in_powers_of_ten": 0.5, "in_ωB97M-V": {"set_by": "the products' parting", "ΔH_kJ_per_mol": 73, "log10_of_the_prefactor_of_exp(−ΔH/RT)_per_s": 15.7}}}, "species": [{"species": "AlH3(OH2)", "name": "aquatrihydridoaluminium", "formula": "H5AlO", "spin": "singlet", "starts_relaxed": {"by the learned potential": 40, "by DFT, until clearly higher": 4}, "in_PBE0-D3(BJ)": {"bonds_to_the_centre": [{"ligand": "H", "count": 2, "distances_Å": {"Al–H": 1.601}, "bond_order": 0.91, "relaxed_force_constant_N_per_m": 193, "ligand's_intrinsic_charge_e": -0.27}, {"ligand": "H", "count": 1, "distances_Å": {"Al–H": 1.59}, "bond_order": 0.92, "relaxed_force_constant_N_per_m": 204, "ligand's_intrinsic_charge_e": -0.25}, {"ligand": "OH2", "count": 1, "distances_Å": {"Al–O": 2.033}, "bond_order": 0.33, "relaxed_force_constant_N_per_m": 82, "ligand's_intrinsic_charge_e": 0.18}], "angles_degrees": {"H–Al–H": [118], "H–Al–O": [95, 96, 103]}, "centre's_charge_e": {"intrinsic": 0.6, "Bader": 2.28}, "dipole_moment_D": 4.48, "highest_filled_level_eV": -7.59, "orbital_gap_eV": 6.39, "zero_point_energy_kJ_per_mol": 118.0, "entropy_at_298_K_J_per_mol_K": 282, "strongest_harmonic_infrared_bands_[cm⁻¹,km/mol]": [[764, 335], [781, 506], [1843, 357], [1852, 182], [1893, 170]], "atoms_Å": "Al 0.000 0.000 0.000; H -0.327 -1.170 -1.043; H -1.148 1.046 0.342; H 1.129 -0.274 1.101; O 1.205 1.051 -1.256; H 1.272 0.630 -2.118; H 2.097 1.131 -0.905"}}, {"species": "AlH3", "name": "aluminium trihydride", "formula": "H3Al", "spin": "singlet", "starts_relaxed": {"by the learned potential": 16, "by DFT, until clearly higher": 3}, "in_PBE0-D3(BJ)": {"bonds_to_the_centre": [{"ligand": "H", "count": 3, "distances_Å": {"Al–H": 1.584}, "bond_order": 0.93, "relaxed_force_constant_N_per_m": 212, "ligand's_intrinsic_charge_e": -0.23}], "angles_degrees": {"H–Al–H": [120]}, "centre's_charge_e": {"intrinsic": 0.7, "Bader": 2.22}, "dipole_moment_D": 0.0, "highest_filled_level_eV": -8.57, "orbital_gap_eV": 6.8, "zero_point_energy_kJ_per_mol": 48.1, "entropy_at_298_K_J_per_mol_K": 208, "strongest_harmonic_infrared_bands_[cm⁻¹,km/mol]": [[702, 324], [785, 414], [1927, 516]], "atoms_Å": "Al 0.000 0.000 0.000; H 0.311 0.949 -1.230; H 1.128 -0.303 1.071; H -1.438 -0.645 0.160"}}, {"species": "H2O", "name": "water", "formula": "H2O", "smiles": "O", "spin": "singlet"}], "run_times": ["search over shapes, conformers and spins, with the learned potential OrbMol-v2, 3 runs (3 to 7 atoms): 11 to 29 s each on 4 vCPUs (AMD EPYC, Intel Xeon).", "PBE0-D3(BJ) relaxations and vibrations, in the DFT code, 3 runs (3 to 7 atoms): 7 to 94 s each on 4 vCPUs (AMD EPYC).", "single points in four functionals, with PBE0's charges and bond orders, in the DFT code, 3 runs (3 to 7 atoms): 12 to 35 s each on 4 vCPUs (AMD EPYC).", "CCSD(T) in a triple-zeta basis, and MP2 in a quadruple-zeta one, in the DFT code, 3 runs (3 to 7 atoms): 3 to 11 s each on 4 vCPUs (AMD EPYC).", "PBE0-D3(BJ) single points of the two unrelaxed fragments, in the DFT code (4 atoms): 8 s on 4 vCPUs (AMD EPYC)."]}